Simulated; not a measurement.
{"formula": "CaFeAs2O7", "space_group": "P2_1/c", "property": "effective masses", "method": {"name": "r²SCAN+U without spin–orbit coupling or phonons, as the bare bands' conductivity masses, averaged over each edge's carriers at 300 K", "program": "The DFT code and BoltzTraP2 26.3.1"}, "notes": ["A carrier's mass is the harmonic mean over directions.", "The distance to the next band is the least at one k-point, among the states within 0.1 eV of the edge.", "The moments are held in their order, which a real crystal may have lost at 300 K. Another order, even of nearly the same energy, can halve or double a heavy mass.", "Values are capped at 50 mₑ. A heavier mass is only rough, and the interpolation's noise can make it far too light.", "These masses can depend strongly on the U, and with the same U two codes differed by a quarter in one of our tests. Real carriers in such a crystal may hop as small polarons, which are left out.", "The remaining notes are on the crystal's structure and ground state.", "In our tests on oxides, the gap in r²SCAN with a U missed measured ones by 0.5 eV on average, and was about as often too wide as too narrow.", "r²SCAN+U can choose the wrong magnetic order, or give one to a crystal that really has none."], "caution": "Some of these results are doubtful; see the notes after them.", "structure": {"cell": {"a": 7.477, "b": 9.017, "c": 9.486, "beta": 111.68}, "sites": [["Ca", "4e", 0.2412, 0.0645, 0.0815], ["Fe", "4e", 0.3056, 0.0588, 0.6907], ["As", "4e", 0.0756, 0.7399, 0.761], ["As", "4e", 0.4765, 0.7063, 0.0394], ["O", "4e", 0.0574, 0.6326, 0.613], ["O", "4e", 0.1282, 0.2419, 0.7054], ["O", "4e", 0.1604, 0.5884, 0.2633], ["O", "4e", 0.2453, 0.65, 0.9208], ["O", "4e", 0.3707, 0.2048, 0.5528], ["O", "4e", 0.4791, 0.0793, 0.3245], ["O", "4e", 0.4741, 0.6199, 0.6011]], "relaxed_in": "r²SCAN+U (U = 2.5 eV on Fe)", "starting_structure": "a calculated one from the Materials Project"}, "values": {"electron_mass_mₑ": 0.49, "electron_masses_by_direction_mₑ": {"at 13° from the normal to the bc plane": 0.45, "at 13° from c": 0.49, "along b": 0.53}, "electron_density_of_states_mass_mₑ": 0.48, "effective_density_of_conduction_states_at_300_K_per_cm3": 8.3e+18, "distance_to_the_next_conduction_band_of_its_spin_eV": 0.81, "hole_mass_mₑ": "over 50", "hole_masses_by_direction_mₑ": {"along b": "over 50", "at 15° from the normal to the bc plane": "over 50", "at 15° from c": "over 50"}, "hole_density_of_states_mass_mₑ": 27, "effective_density_of_valence_states_at_300_K_per_cm3": 3.6e+21, "distance_to_the_next_valence_band_of_its_spin_eV": 0.0}, "ground_state": {"method": "r²SCAN+U", "program": "dft", "energy_above_hull_meV_per_atom": 19, "magnetic_order": "antiferromagnetic"}, "notes_on_the_results": {"notes": ["Holes: 110 mₑ along b, 260 at 15° from the normal to the bc plane and 2400 at 15° from c, with a harmonic mean of 220. Their density-of-states mass, with all bands and valleys, is 27.2 mₑ. At the edge's own wavevector, the next band of its spin lies 0.01 eV lower. Among the states within 0.1 eV of the edge, that vertical distance falls to zero.", "The magnetic cell is twice as large as the crystal's primitive cell. That folds the bands, so the next band can be the same one, brought from another wavevector.", "The interpolation failed our checks on a uniform k-mesh of 48 points, so these masses are from one of 120, with any finer points near the band edges."], "on_the_method": {"known_error": "We have no test on magnets or on bands as narrow as its holes', whose masses depend strongly on the functional and the U, and whose real carriers often hop as small polarons."}}, "run_times": {"this_property": ["r²SCAN+U single point with band energies, 19 runs (88 atoms, 36 k-points, spin-polarised): from 5.0 min (bands at 1 k-point) to 37 min (bands at 160 k-points) on 16 vCPUs, summing to 6.8 h.", "BoltzTraP2, band interpolation and Boltzmann transport, 2 runs (88 atoms, 12 bands): 6 s (237 irreducible k-points) and 19 s (791 irreducible k-points) on 4 vCPUs.", "Together these used 109 vCPU-hours."]}}